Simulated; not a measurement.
{"formula": "SrLa2HfO6", "space_group": "R3", "property": "band gap", "method": {"name": "HSE06, without phonons or spin–orbit coupling, but for the values that name the coupling", "program": "dft"}, "notes": ["HSE06's band edges were sought on its k-mesh, at points where the ground state's bands lie at or near their edges, and where its own levels pointed to a narrower gap. So a place that symmetry doesn't fix is usually taken from those bands, and is only rough.", "The change that spin–orbit coupling makes to the gap is from HSE06 made self-consistent with it.", "Coordinates of k are in the reciprocal axes of the conventional cell."], "structure": {"cell": {"a": 6.019, "c": 15.192}, "sites": [["Sr", "3a", 0, 0, 0], ["La", "3a", 0, 0, 0.228], ["La", "3a", 0, 0, 0.7294], ["Hf", "3a", 0, 0, 0.5098], ["O", "9b", 0.0538, 0.3409, 0.1129], ["O", "9b", 0.0648, 0.6626, 0.2699]], "relaxed_in": "r²SCAN", "starting_structure": "a calculated one from the Alexandria database"}, "values": {"band_gap_eV": 5.68, "gap_type": "indirect", "valence_top_at": "near k = (0.53, −0.45, 0.56)", "conduction_bottom_at": "Γ", "least_direct_gap_eV": 5.97, "least_direct_gap_at": "Γ", "band_gap_with_spin_orbit_eV": 5.66, "least_direct_gap_with_spin_orbit_eV": 5.96}, "ground_state": {"method": "r²SCAN", "program": "dft", "energy_above_hull_meV_per_atom": 75, "band_gap_eV": 4.72, "band_gap_with_spin_orbit_eV": 4.71, "magnetic_order": "none"}, "notes_on_the_results": {"on_the_method": {"known_error": "In our tests on crystals other than halides to which it gave 4 to 6 eV, HSE06 missed 14 measured band gaps by 0.4 eV on average, nearly always too narrow, and 28 edges of absorption by as much, either way."}}, "run_times": {"this_property": ["HSE06 single point with band energies, 2 runs (10 atoms, 3×3×3 k-mesh): 13 s (bands at 1 k-point) and 19 s (bands at 7 k-points) on 16 vCPUs (AMD EPYC).", "HSE06+SOC single point with band energies (10 atoms, 3×3×3 k-mesh, bands at 1 k-point): 1.9 min on 16 vCPUs (AMD EPYC).", "Together these used 40 vCPU-minutes."]}}